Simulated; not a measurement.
{"formula": "CsPuGeSe4", "space_group": "P-1", "property": "electric field gradients and quadrupole couplings", "method": {"name": "r²SCAN+rVV10", "program": "dft", "known_error": "In our tests on 74 crystals, none a known magnet or with a U, 83 quadrupole couplings lay typically 10% from the measured ones, but small ones can be far off, and in four salts with nearly degenerate d orbitals Fe's Mössbauer splittings were mostly 1.6 to 3 times too large."}, "notes": ["The gradients are for atoms at rest. Vzz is the tensor's principal value of largest size. A coupling is the size of eQVzz/h, for the isotope's tabulated quadrupole moment Q (Stone, IAEA, INDC(NDS)-0833, 2021). A site's number counts its element's sites in the structure's order.", "Spin–orbit coupling is left out, which can move the gradients at and beside Pu. In our tests it moved some heavy elements' by next to nothing, and Bi's in Bi₂Se₃ by over half.", "The gradients are those of the magnetic state, whose order, uneven filling of the orbitals or slight distortion can give a site a gradient or an asymmetry that the structure's symmetry forbids. Where it makes a site's atoms differ, the largest is given. An NQR line leaves out the hyperfine field of that order, which would split it.", "The remaining notes are on the crystal's structure and ground state.", "A partly filled 5f shell has several states in r²SCAN, and a calculation can end in one that is up to 0.1 eV per atom above the lowest, with another gap and another ranking of the magnetic orders. An order of the 5f electrons can distort a crystal far more here than it really does: in our tests it strained a cubic one by 3.5%.", "r²SCAN puts the filled 5f levels of plutonium too high and the empty ones too low, so the real gap may be much wider than r²SCAN's.", "With spin–orbit coupling a gap in r²SCAN+rVV10 is usually too narrow, so it needn't be nearer the real one than the gap without.", "r²SCAN+rVV10 can choose the wrong magnetic order, or give one to a crystal that really has none."], "caution": "Some of these results are doubtful; see the notes after them.", "values": {"sites": {"Cs": {"Vzz_1e21_V_per_m2": 5.46, "asymmetry": 0.13, "Vzz_axis": "at 62° to its shortest bond (to Se)", "isotope": "133Cs", "quadrupole_coupling_size_MHz": 0.453, "highest_NQR_line_MHz": 0.097}, "Pu": {"Vzz_1e21_V_per_m2": null}, "Ge": {"Vzz_1e21_V_per_m2": -2.27, "asymmetry": 0.47, "isotope": "73Ge", "quadrupole_coupling_size_MHz": 10.8, "highest_NQR_line_MHz": 1.76}, "Se1": {"Vzz_1e21_V_per_m2": 33.0, "asymmetry": 0.06}, "Se2": {"Vzz_1e21_V_per_m2": 28.4, "asymmetry": 0.04}, "Se3": {"Vzz_1e21_V_per_m2": 34.7, "asymmetry": 0.19}, "Se4": {"Vzz_1e21_V_per_m2": 29.5, "asymmetry": 0.19}}}, "structure": {"cell": {"a": 6.808, "b": 7.055, "c": 9.661, "alpha": 89.33, "beta": 70.68, "gamma": 83.95}, "sites": [["Cs", "2i", 0.2502, 0.2475, 0.4423], ["Pu", "2i", 0.2357, 0.2062, 0.9502], ["Ge", "2i", 0.2139, 0.7495, 0.1712], ["Se", "2i", 0.0006, 0.5022, 0.1937], ["Se", "2i", 0.0339, 0.9782, 0.7815], ["Se", "2i", 0.4187, 0.7319, 0.3234], ["Se", "2i", 0.4264, 0.7747, 0.9246]], "relaxed_in": "r²SCAN+rVV10", "starting_structure": "a calculated one from the Alexandria database"}, "ground_state": {"method": "r²SCAN+rVV10", "program": "dft", "energy_above_hull_meV_per_atom": 0, "magnetic_order": "ferromagnetic", "kind_of_order_is_decided_in_this_method": false}, "notes_on_the_results": {"notes": ["In 10²¹ V/m², Vzz comes out as +14.6 (asymmetry 0.84) at Pu. That isn't given as a value, since the f shell may be partly filled, and this calculation can't be relied on for which of its orbitals are filled.", "Where the asymmetry is near 1, Vzz's sign and axis say little.", "The remaining notes are on the crystal's structure and ground state.", "The crystal's relaxation began in space group P2_1/m with 14 atoms in the primitive cell, and didn't keep that symmetry.", "The ground state's moments on plutonium are the spins alone, without the orbital moments that spin–orbit coupling brings. The real moments on plutonium, and their order, may be quite different, or they may vanish.", "The magnetic order is undecided, since an order that lay near or below parallel spins in rougher runs has no final run on this structure."]}, "run_times": {"this_property": ["r²SCAN+rVV10 single point with electric field gradients (28 atoms, 48 k-points, spin-polarised): 12 min on 16 vCPUs (Intel Xeon)."]}}